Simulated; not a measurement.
{"material": "Al0.67Sc0.33N with B on 8.33% of the cation sites, stress-free", "series": ["Wurtzites with 4 B on cation sites, in a cell of 48 formula units, stress-free: the host changes", "Al0.67Sc0.33N with n B on cation sites, in a cell of 48 formula units, stress-free: the number n changes", "Al0.67Sc0.33N with 4 X on cation sites, in a cell of 48 formula units, stress-free: the element X changes"], "method": "Plane-wave PAW DFT in our DFT code, with static nuclei, in a neutral periodic cell of 48 formula units, Al28Sc16B4N48. Structures were searched with the learned potential PET-MAD, which also proposed the steps, and relaxed on r²SCAN+rVV10's forces at the k-point (¼, ¼, ¼). Values in r²SCAN, PBEsol and LDA are each relaxed again in that functional, on its own lattice, and HSE06's are single points on the r²SCAN+rVV10 structures. Energies, gaps and charges are taken on four k-points that include Γ, after a search for lower electronic states, which also tries spin in the main method, and in the others if the gap is narrow. A gap is between the last filled and the first empty level there, a defect's included. The smooth cutoff is centred at 570 eV, or 510 eV in HSE06. The cell's size and c/a are free, and it keeps its hexagonal shape. The cations are in one fixed quasi-random arrangement. Coordinations are Hoppe's effective ones, with their weighted bond lengths. The dopants' and vacancies' sites aren't searched again in the reversed state, so it can differ in energy. Uniform reversal is a climbing elastic band on which the columns of atoms along c are held in step. The atoms are otherwise free. A barrier is its top over the starting state. That top wasn't tested for a second unstable direction, so a lower way may lie beside it. The polarisation is half the charge that a reversal moves along c, by Berry phases. Those phases, and the images' and the reversed state's energies, are at (¼, ¼, ¼). The steepest slope is the field along c at which the band's own path would run downhill throughout. Nothing is relaxed in a field, so it only estimates the intrinsic coercive field. Real films switch by nuclei and moving walls, at lower fields. The free path holds no atoms, and its barrier depends on the cell's size. It was searched with PET-MAD, on which its way between the saddles rests. The other methods have only the saddle that is highest in the main one.", "known_errors": ["The checks against measurements give mean differences, for r²SCAN+rVV10 unless another method is named. Our marks were set beforehand. A value's is in brackets, and changes between compositions or stresses have to be within 50% of their size, with 80% going the right way.", "The polarisation, against the remanent one of AlScN, AlBN, AlYN, AlGdN, GaScN and ZnMgO films: 7% off on 15 values (mark 10%); the changes are 37% off; 6 of 6 go the right way. This met our marks.", "The steepest slope of a uniform reversal's energy against its polarisation, in stress-free cells, against alloy films' coercive fields: 4.0 times as large on 9 values (mark 50%). This missed our marks. In clamped AlScN it's 6 times. Films switch by nuclei and moving walls.", "That slope's relative changes, against those of coercive fields: the changes are 39% off; 12 of 14 go the right way. This met our marks.", "Barriers have no measured values. Other dopants weren't checked, nor the effects of vacancies.", "VASP's r²SCAN+rVV10 differs by 1% on 6 barriers (of 228 meV per formula unit on average).", "In undoped crystals, on 24 barriers (of 409 meV per formula unit on average), the differences from the RPA are 3% for r²SCAN+rVV10, 4% for r²SCAN, 8% for PBEsol, 4% for LDA and 2% for HSE06.", "The free path is searched twice, the second time harder, and the lower sound one is kept. ", "Our DFT code warns that the Berry phases' mesh is coarse, but 2×2×4 k-points changed 7 polarisations by 0.2% at most.", "Another quasi-random arrangement of the dopants changed 12 uniform barriers by 4% on average, and 19 meV per formula unit at most."], "starting_state": {"r²SCAN+rVV10": {"a_A": 3.245, "c_A": 4.92, "c_over_a": 1.516, "mean_u": 0.4027, "least_and_most_buckling_of_a_column_A": [-0.09, 0.8], "volume_per_cation_site_A3": 22.43, "by_element": {"Al": {"coordination": 4.0, "bond_A": 1.901, "bader_charge_e": 2.49}, "Sc": {"coordination": 4.1, "bond_A": 2.088, "bader_charge_e": 1.89}, "B": {"coordination": 2.9, "bond_A": 1.508, "bader_charge_e": 2.25}, "N": {"coordination": 3.1, "bond_A": 1.843, "bader_charge_e": -2.27}}}, "gap_eV": {"r²SCAN+rVV10": 2.78, "HSE06": 3.64}}, "uniform_reversal": {"by the layered hexagonal structure": {"motion": "Each buckled layer flattens, and buckles the other way.", "barrier_meV_per_formula_unit": {"r²SCAN+rVV10": 123.0, "r²SCAN": 130.8, "PBEsol": 93.5, "LDA": 81.0, "HSE06": 124.2}, "polarisation_uC_per_cm2": {"r²SCAN+rVV10": 99.0, "r²SCAN": 100.2, "PBEsol": 96.5, "LDA": 96.3}, "steepest_slope_as_a_field_there_and_back_MV_per_cm": {"r²SCAN+rVV10": [16.7, 21.3], "r²SCAN": [23.4, 26.8], "PBEsol": [12.3, 12.3], "LDA": [11.9, 10.5]}, "reversed_state's_energy_meV_per_formula_unit": {"r²SCAN+rVV10": 22.8, "r²SCAN": 22.6, "PBEsol": 19.4, "LDA": 19.5}, "r²SCAN+rVV10": {"anions'_mean_travel_against_the_cations_A": 0.915, "effective_charge_of_an_anion_over_that_travel_e": -3.03, "images": {"charge_switched_uC_per_cm2": [0.0, 7.4, 17.7, 31.2, 45.8, 74.1, 104.7, 131.2, 155.7, 170.0, 181.9, 191.2, 198.0], "energy_meV_per_formula_unit": [0.0, 5.6, 22.6, 52.4, 74.1, 89.7, 108.4, 122.6, 109.2, 79.3, 44.9, 27.8, 22.8], "largest_force_left_eV_per_A": 0.04}}, "top": {"r²SCAN+rVV10": {"a_A": 3.352, "c_A": 4.432, "c_over_a": 1.322, "mean_u": 0.5239, "least_and_most_buckling_of_a_column_A": [-0.46, 0.3], "volume_per_cation_site_A3": 21.56, "by_element": {"Al": {"coordination": 4.1, "bond_A": 1.94, "bader_charge_e": 2.51}, "Sc": {"coordination": 4.5, "bond_A": 2.099, "bader_charge_e": 1.88}, "B": {"coordination": 2.8, "bond_A": 1.538, "bader_charge_e": 2.18}, "N": {"coordination": 3.5, "bond_A": 1.886, "bader_charge_e": -2.27}}}, "gap_eV": {"r²SCAN+rVV10": 1.98, "HSE06": 2.81}}}}, "lowest_free_path_found": {"search": "PET-MAD relaxed 10 paths, towards 1 reversed state. The one that was kept, by its r²SCAN+rVV10 top, began as the route by the layered hexagonal structure, taken by single columns. It has 17 high summits in PET-MAD, of which r²SCAN+rVV10 refined 1.", "barrier_meV_per_formula_unit": {"r²SCAN+rVV10": 52.1, "r²SCAN": 49.7, "PBEsol": 49.1, "LDA": 50.6, "HSE06": 48.4}, "PET-MAD": {"deepest_well_on_the_way_under_both_polar_states_meV_per_formula_unit": 5}, "r²SCAN+rVV10": {"barrier_eV_per_cell": 2.5, "barrier_over_the_lowest_uniform_one": 0.42, "columns_at_the_top": {"under a fifth of the way": 7, "on their way": 3, "over four fifths of the way": 14}}, "top": {"r²SCAN+rVV10": {"a_A": 3.246, "c_A": 4.971, "c_over_a": 1.531, "mean_u": 0.5147, "least_and_most_buckling_of_a_column_A": [-0.73, 0.59], "volume_per_cation_site_A3": 22.68, "by_element": {"Al": {"coordination": 3.9, "bond_A": 1.897, "bader_charge_e": 2.5}, "Sc": {"coordination": 4.0, "bond_A": 2.086, "bader_charge_e": 1.89}, "B": {"coordination": 3.0, "bond_A": 1.508, "bader_charge_e": 2.25}, "N": {"coordination": 3.2, "bond_A": 1.846, "bader_charge_e": -2.27}}}, "gap_eV": {"r²SCAN+rVV10": 2.83, "HSE06": 3.69}}}, "changes": {"from": "AlN with Sc on 33.3% of the cation sites, stress-free", "the barrier to uniform reversal by the layered hexagonal structure, in meV per formula unit": {"r²SCAN+rVV10": 41.2, "r²SCAN": 39.6, "PBEsol": 40.8, "LDA": 35.0, "HSE06": 43.9, "methods_agree_on_the_sign": "yes"}, "the barrier on the lowest free path found, in meV per formula unit": {"r²SCAN+rVV10": -7.9, "r²SCAN": -8.4, "HSE06": -8.5, "methods_agree_on_the_sign": "yes"}, "the polarisation that reverses by the layered hexagonal structure, in μC/cm²": {"r²SCAN+rVV10": -11.5, "r²SCAN": -11.1, "PBEsol": -11.9, "LDA": -12.3, "methods_agree_on_the_sign": "yes"}}, "r²SCAN+rVV10_structure_at_the_top_by_the_layered_hexagonal_structure": {"cell_A": [[10.057, 0.0, 0.0], [0.0, 11.612, 0.0], [0.0, 0.0, 8.864]], "fractional_positions": {"Al": "0.0006 0.0099 0.9599; 0.1612 0.2612 0.9692; 0.9971 0.1644 0.2045; 0.9938 0.0120 0.4712; 0.1556 0.2433 0.4558; 0.9858 0.1840 0.7236; 0.1565 0.9226 0.2213; 0.9901 0.5033 0.4740; 0.0043 0.6651 0.7128; 0.1617 0.9263 0.7121; 0.3259 0.1658 0.2116; 0.5028 0.4124 0.2281; 0.5035 0.2475 0.4605; 0.3433 0.4995 0.9561; 0.5130 0.7345 0.9665; 0.5084 0.9144 0.2174; 0.5140 0.7496 0.4723; 0.5152 0.9130 0.7173; 0.8232 0.2528 0.9832; 0.6698 0.1606 0.2238; 0.6766 0.9977 0.4631; 0.8339 0.2547 0.4498; 0.6698 0.1666 0.7086; 0.8485 0.9141 0.2207; 0.6853 0.4894 0.4715; 0.8365 0.7539 0.4747; 0.6835 0.6572 0.7070; 0.8403 0.9186 0.7118", "Sc": "0.1646 0.4261 0.2283; 0.0060 0.4842 0.9260; 0.1556 0.7502 0.9744; 0.1612 0.7583 0.4757; 0.3369 0.9938 0.9688; 0.5034 0.2544 0.9815; 0.3421 0.0015 0.4697; 0.3222 0.1785 0.7220; 0.5273 0.4157 0.7236; 0.3355 0.6664 0.2247; 0.3383 0.4920 0.4961; 0.3421 0.6754 0.7238; 0.6778 0.9949 0.9725; 0.8435 0.4265 0.2068; 0.8375 0.7387 0.9622; 0.6790 0.6640 0.2330", "B": "0.1128 0.3958 0.6527; 0.0004 0.6777 0.2692; 0.7858 0.3993 0.7669; 0.6547 0.5015 0.0195", "N": "0.9985 0.0080 0.2358; 0.1584 0.2386 0.2338; 0.9885 0.1722 0.4932; 0.1487 0.4041 0.4868; 0.9987 0.0132 0.7321; 0.1387 0.2805 0.7260; 0.9947 0.1779 0.9709; 0.1862 0.4168 0.9978; 0.0025 0.5453 0.2444; 0.1353 0.7509 0.2345; 0.9898 0.6655 0.4866; 0.1546 0.9348 0.4801; 0.0293 0.4921 0.6986; 0.1576 0.7655 0.7250; 0.0002 0.6511 0.9274; 0.1544 0.9273 0.9906; 0.3389 0.9979 0.2301; 0.4980 0.2439 0.2350; 0.3298 0.1809 0.4804; 0.5224 0.4066 0.4823; 0.3388 0.9911 0.7297; 0.5096 0.2396 0.7362; 0.3164 0.1734 0.9819; 0.5222 0.4348 0.9962; 0.3470 0.4932 0.2481; 0.5098 0.7575 0.2411; 0.3461 0.6759 0.4867; 0.5215 0.9110 0.4887; 0.3541 0.5005 0.7334; 0.5297 0.7494 0.7358; 0.3432 0.6634 0.9851; 0.5105 0.8956 0.9844; 0.6751 0.9944 0.2378; 0.8354 0.2415 0.2211; 0.6711 0.1650 0.4742; 0.8430 0.4106 0.4622; 0.6780 0.0038 0.7280; 0.8157 0.2742 0.7444; 0.6731 0.1664 0.9952; 0.7964 0.4204 0.9745; 0.6611 0.4908 0.2335; 0.8665 0.7495 0.2462; 0.6756 0.6602 0.4833; 0.8398 0.9188 0.4829; 0.7134 0.4928 0.7049; 0.8349 0.7537 0.7203; 0.6640 0.6315 0.9859; 0.8548 0.9153 0.9869"}}, "run_times": ["one route's r²SCAN+rVV10 relaxations and elastic bands in our DFT code, with starts and steps from PET-MAD (96 atoms): 759 s on 8 vCPUs (AMD EPYC).", "a search for paths with PET-MAD, and its r²SCAN+rVV10 saddles in our DFT code, 2 runs (96 atoms): 2,362 to 4,078 s each on 16 vCPUs (AMD EPYC, Intel Xeon).", "r²SCAN+rVV10 single points in our DFT code, with a search for lower electronic states and Bader charges (96 atoms): 473 s on 16 vCPUs (AMD EPYC).", "the phases, bands and saddle relaxed again in r²SCAN, in our DFT code, with steps from PET-MAD (96 atoms): 725 s on 8 vCPUs (AMD EPYC).", "r²SCAN single points in our DFT code, with a search for lower electronic states (96 atoms): 161 s on 16 vCPUs (AMD EPYC).", "the phases, bands and saddle relaxed again in PBEsol, in our DFT code, with steps from PET-MAD (96 atoms): 796 s on 8 vCPUs (AMD EPYC).", "PBEsol single points in our DFT code, with a search for lower electronic states (96 atoms): 59 s on 16 vCPUs (Intel Xeon).", "the phases, bands and saddle relaxed again in LDA, in our DFT code, with steps from PET-MAD (96 atoms): 786 s on 8 vCPUs (AMD EPYC).", "LDA single points in our DFT code, with a search for lower electronic states (96 atoms): 60 s on 16 vCPUs (AMD EPYC).", "HSE06 single points in our DFT code, with a search for lower electronic states (96 atoms): 44 s on one H200.", "r²SCAN+rVV10 single points in our DFT code, with a search for lower electronic states and Berry phases (96 atoms): 372 s on 16 vCPUs (AMD EPYC).", "r²SCAN single points in our DFT code, with a search for lower electronic states and Berry phases (96 atoms): 321 s on 16 vCPUs (AMD EPYC).", "PBEsol single points in our DFT code, with a search for lower electronic states and Berry phases (96 atoms): 72 s on 16 vCPUs (AMD EPYC).", "LDA single points in our DFT code, with a search for lower electronic states and Berry phases (96 atoms): 76 s on 16 vCPUs (AMD EPYC)."]}